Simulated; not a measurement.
{"formula": "GeSi2As3", "space_group": "C2/m", "property": "large polarons", "method": {"name": "r²SCAN+rVV10, by Fröhlich's model and Feynman's solution of it, from the band masses, the Born charges and the vibrations at Γ, with the response to a field in r²SCAN", "program": "dft", "known_error": "In our tests on six simple semiconductors and halides, the electrons' coupling lay within 20% of the value that follows from measurements in five (listed by Devreese, arXiv:cond-mat/0004497) and was half of it in CuCl (whose measured phonon we took from memory), and holes, edges of d or f bands and compounds of Pb, Bi or Po weren't tested."}, "notes": ["Spin–orbit coupling is left out. Where an edge is made of the levels of As, other than s levels, it can change that carrier's mass severalfold, and the other values change with the mass.", "Masses are in electron masses, at the polar phonons' energy from each band edge, and α is the Fröhlich coupling. The model leaves out short-range forces, which can trap a carrier whatever its α.", "Here k is in the reciprocal vectors of the cell that is given."], "caution": "Some of these results are doubtful; see the notes after them.", "structure": {"cell": {"a": 16.132, "b": 3.707, "c": 9.63, "beta": 105.05}, "sites": [["Ge", "4i", 0.0682, 0, 0.0923], ["Si", "4i", 0.262, 0, 0.7066], ["Si", "4i", 0.3683, 0, 0.582], ["As", "4i", 0.0388, 0, 0.3325], ["As", "4i", 0.3344, 0, 0.3269], ["As", "4i", 0.3426, 0, 0.9507]], "relaxed_in": "r²SCAN+rVV10", "starting_structure": "a calculated one from the Open Quantum Materials Database"}, "values": {"electron_frohlich_coupling": 0.081, "electron_polaron_binding_meV": 2.5, "electron_polaron_mass_m_e": 0.4, "hole_frohlich_coupling": 0.138, "hole_polaron_binding_meV": 4.5, "hole_polaron_mass_m_e": 0.49, "mean_longitudinal_polar_phonon_meV": 32}, "ground_state": {"method": "r²SCAN+rVV10", "program": "dft", "energy_above_hull_meV_per_atom": 0, "magnetic_order": "none"}, "notes_on_the_results": {"notes": ["ε∞ is 10.43 and ε₀ is 11.2, and 1/ε∞ − 1/ε₀, as a mean over directions, is 0.00598. The longitudinal polar modes that screen most lie between 17 and 49 meV.", "Electrons, at a point near k = (0.93, 0.45, −0.46): the conductivity mass is 0.39, and α uses ⟨√m⟩² = 0.46. Summed over the polar modes, α is 0.08, and with a mean phonon of 31 meV the length √(ħ/2mω) is 16.3 Å. The polaron is bound by 2.5 meV, and its mass is 0.40. With the band's anisotropy, the coupling is taken to add to the polaron's mass as α = 0.11 would in a round band. By direction and band, the masses run from about 0.22 to 1.9 or more, so one mass stands for them only roughly.", "Holes, at the zone-boundary point k = (1, 0, −0.5): the conductivity mass is 0.47, and α uses ⟨√m⟩² = 1.0. Summed over the polar modes, α is 0.14, and with a mean phonon of 32 meV the length √(ħ/2mω) is 10.7 Å. The polaron is bound by 4.5 meV, and its mass is 0.49. With the band's anisotropy, the coupling is taken to add to the polaron's mass as α = 0.22 would in a round band. By direction and band, the masses run from about 0.17 to 11 or more, so one mass stands for them only roughly.", "With so narrow a calculated gap, ε∞ and a light band's mass can be far off, and the polarons' values with them.", "The remaining notes are on the crystal's structure and ground state.", "At its size, the gap in r²SCAN+rVV10 is typically 20 to 40% too narrow, by our tests, and can be under half the real one."]}, "run_times": {"this_property": ["r²SCAN+rVV10 finite-difference Γ-point phonons with their ground state (12 atoms, 96 k-points): 3.0 min on 16 vCPUs (Intel Xeon).", "r²SCAN DFPT permittivity and Born charges with their ground state (12 atoms, 96 k-points, further k-points of its own for the field's response): 91 s on 16 vCPUs (AMD EPYC).", "r²SCAN+rVV10 single point with band energies, 2 runs (12 atoms, 36 k-points): 18 s (bands at 105 k-points) and 22 s (bands at 393 k-points) on 16 vCPUs (Intel Xeon).", "r²SCAN+rVV10 single point with band energies, 3 runs (12 atoms, 36 k-points): from 10 s (bands at 1 k-point) to 12 s (bands at 11 k-points) on 4 vCPUs (Intel Xeon), summing to 33 s.", "Together these used 85 vCPU-minutes."]}}